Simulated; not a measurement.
{"formula": "Zn2Si2As3P", "space_group": "C2", "property": "lattice thermal conductivity", "of": {"temperature_K": 600}, "method": {"name": "the phonons' Boltzmann equation with three-phonon, four-phonon and isotope scattering, and wave-like tunnelling between branches, on forces from r²SCAN", "program": "The DFT code, phono3py 4.13 and FourPhonon 1.3, with our own scripts for the force constants", "known_error": "In our test of r²SCAN near 300 K on 44 crystals that are bonded in three dimensions, it lay typically 13% above single crystals' measured values and 50% above polycrystals', and one in ten was off by a factor of 2."}, "notes": ["As and P are ordered here on sites with like surroundings, over which a real sample may mix them at random. The conductivity is the ordered model's. Scattering by disorder is left out, so the disordered alloy's may be several times lower, above all where it mixes unlike masses.", "The conductivity is a mean over directions, for the perfect lattice as it is at 0 K, whether or not that survives to this temperature.", "The force constants were fitted to the forces in 178 randomly displaced supercells, with Born charges found by perturbation theory with r²SCAN.", "The strongest bonds set the cubic forces' share, which says little of a loosely held atom.", "The carriers' medians are weighted by the heat that each mode carries, and that of the free path needn't be the product of the other two. These medians follow whichever modes still carry the heat, so more scattering can raise them.", "Branches are counted from the lowest at each wavevector.", "The phonons' mesh has 1,210 wavevectors, and a listed mode's share of the heat is that of all its equivalent wavevectors together. The modes nearest Γ also stand for the longer waves that the mesh misses, so their shares, and those of the lowest frequencies, depend on the mesh.", "Tunnelling between branches is in the conductivity, and is left out of the shares of the heat and of the medians.", "The grains' walls are taken to scatter every phonon. The values by axis within one grain have the bulk crystal's tunnelling.", "An element's sites are numbered in the order in which the structure lists them.", "Wavevectors q are in the reciprocal axes of the conventional cell.", "The remaining notes are on the crystal's structure and ground state.", "The gap in r²SCAN is typically 20 to 30% too narrow, by our tests."], "values": {"conductivity_W_per_m_K": 9.4, "conductivity_by_axis_W_per_m_K": {"a": 9.0, "b": 9.3, "c": 9.5}, "principal_conductivities_W_per_m_K": [9.0, 9.3, 9.9], "isotopically_pure_conductivity_W_per_m_K": 9.5, "conductivity_in_100_nm_grains_W_per_m_K": 4.2, "conductivity_by_axis_within_one_100_nm_grain_W_per_m_K": {"a": 3.9, "b": 4.4, "c": 4.3}, "frequency_below_which_heat_is_carried_in_100_nm_grains_cm-1": {"50%": 65, "90%": 146}, "percent_of_heat_by_the_lowest_three_branches_in_100_nm_grains": 75, "lattice_thermal_diffusivity_mm2_per_s": 4.9, "isochoric_heat_capacity_MJ_per_m3_K": 1.93, "heat_carriers": {"median_free_path_nm": 140, "median_speed_km_per_s": 3.1, "median_lifetime_ps": 41, "percent_of_heat_capacity_that_carries_half_the_heat": 0.53}, "frequency_below_which_heat_is_carried_cm-1": {"50%": 48, "90%": 96}, "percent_of_heat_by_frequency_cm-1": {"0 to 20": 5, "20 to 40": 34, "40 to 60": 30, "60 to 80": 17, "80 to 100": 4, "100 to 120": 3, "120 to 140": 2, "over 140": 5}, "percent_of_heat_by_branch": {"1": 37, "2": 27, "3": 24, "4": 1, "5": 2, "6": 1, "7 to 24": 7}, "modes_that_carry_the_most_heat": [{"branch": 3, "at": "q = (0, 1/11, 0)", "equivalent_wavevectors": 2, "frequency_cm-1": 30, "speed_km_per_s": 5.4, "lifetime_ps": 130, "percent_of_heat": 2.9}, {"branch": 3, "at": "q = (1/5, 0, 0)", "equivalent_wavevectors": 2, "frequency_cm-1": 33, "speed_km_per_s": 5.2, "lifetime_ps": 130, "percent_of_heat": 2.8}, {"branch": 3, "at": "q = (0, 0, 1/11)", "equivalent_wavevectors": 2, "frequency_cm-1": 35, "speed_km_per_s": 5.7, "lifetime_ps": 99, "percent_of_heat": 2.6}, {"branch": 3, "at": "q = (1/5, 0, −1/11)", "equivalent_wavevectors": 2, "frequency_cm-1": 37, "speed_km_per_s": 5.6, "lifetime_ps": 89, "percent_of_heat": 2.3}, {"branch": 1, "at": "q = (0, 0, 1/11)", "equivalent_wavevectors": 2, "frequency_cm-1": 19, "speed_km_per_s": 3.6, "lifetime_ps": 210, "percent_of_heat": 2.2}, {"branch": 1, "at": "q = (0, 1/11, 1/11)", "equivalent_wavevectors": 4, "frequency_cm-1": 24, "speed_km_per_s": 2.8, "lifetime_ps": 190, "percent_of_heat": 2.1}, {"branch": 1, "at": "q = (1/5, 0, −1/11)", "equivalent_wavevectors": 2, "frequency_cm-1": 17, "speed_km_per_s": 3.4, "lifetime_ps": 210, "percent_of_heat": 2.0}, {"branch": 1, "at": "q = (1/5, 0, 0)", "equivalent_wavevectors": 2, "frequency_cm-1": 22, "speed_km_per_s": 3.5, "lifetime_ps": 200, "percent_of_heat": 2.0}], "heat_capacity_weighted_anharmonic_linewidth_percent_of_frequency": 1.6, "cubic_forces_at_classical_thermal_displacements_percent_of_harmonic": 23, "four_phonon_percent_of_heat_carrying_phonons_scattering": 14, "tunnelling_percent_of_conductivity": 1}, "structure": {"cell": {"a": 12.112, "b": 5.557, "c": 5.537, "beta": 116.85}, "sites": [["Zn", "4c", 0.1212, 0, 0.8621], ["Si", "4c", 0.1232, 0.514, 0.3786], ["As", "2a", 0, 0.2726, 0], ["As", "4c", 0.2499, 0.7599, 0.2611], ["P", "2b", 0, 0.74, 0.5]], "relaxed_in": "r²SCAN", "starting_structure": "a calculated one from the Materials Project"}, "ground_state": {"method": "r²SCAN", "program": "dft", "energy_above_hull_meV_per_atom": 4, "magnetic_order": "none"}, "notes_on_the_results": {"notes": ["The direction of the lowest principal value lies 14° from a.", "The conductivity would be 17% higher without four-phonon scattering, and 1% lower in the relaxation-time approximation.", "Our own correction for the longest sound waves, which phono3py's mesh samples poorly, gives 15% of the conductivity.", "By the fitted force constants, the lowest optical mode at Γ is 86 cm⁻¹, with 54% of its kinetic energy on Zn and 38% on As (23% on As2 and 15% on As1); and the lowest mode of the waves that double the cell, at q = (1/2, 1/2, 1/2), is 68 cm⁻¹, with 49% of its kinetic energy on Zn and 46% on As (29% on As2 and 17% on As1).", "A separate calculation of its harmonic spectrum, by frozen waves, found no imaginary mode at its own wavevectors."]}, "run_times": {"this_property": ["Drawing of randomly displaced supercells: 1 s on 4 vCPUs (AMD EPYC).", "r²SCAN single point, 106 runs: from 16 s (24 atoms, 9 k-points) to 50 s (40 atoms, 2×2×2 k-mesh) on 4 vCPUs (AMD EPYC), summing to 49 min.", "r²SCAN single point, 76 runs: from 9 s (40 atoms, 12 k-points) to 25 s (40 atoms, 3×3×3 k-mesh) on 16 vCPUs (AMD EPYC), summing to 17 min.", "r²SCAN DFPT permittivity and Born charges with their ground state (8 atoms, 128 k-points, 9×9×9 k-mesh for the density and further k-points of its own for the field's response): 89 s on 16 vCPUs (AMD EPYC).", "phono3py and FourPhonon, phonon Boltzmann transport with three-phonon scattering and randomly sampled four-phonon processes, after a fit of force constants to given forces (8 atoms, 1,210 three-phonon q-points): 4.2 min on 16 vCPUs (Intel Xeon).", "Together these used 9.2 vCPU-hours."]}}